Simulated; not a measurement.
{"formula": "PdTe2Se4", "space_group": "Cmmm", "property": "orbital make-up of the electronic states", "method": {"name": "r²SCAN+rVV10, with Löwdin's projections of the states", "program": "our DFT code", "known_error": "In our tests on 61 crystals, our DFT code and VASP agreed within 0.05 eV on a centre and 1 point on a share nine times in ten, but another choice of orbitals often changes a share by 10 to 60% of itself, and typically moves a centre by 0.1 eV, or by 0.3 for an early metal's d and 0.7 for a metal's p."}, "notes": ["Our DFT code projects the states on free atoms' orbitals, made orthogonal by Löwdin's method, and our own script averages over energy, so counts and shares are approximate.", "A shell's centre is the mean energy of the middle 80% of its filled states, over all its element's atoms, and its marks are the means around their 10% and 90% points. Its count includes its share of the bonds, so a formally empty shell has one too.", "Energies are from the Fermi level, and states are counted down to −12 eV, or −17 for Te 5s, Te 5p and Se 4p. A shell may have gaps between its marks, so its centre is a mean and needn't be a level. Weight in a distant band can pull a mark far out, and the centre too.", "Densities of states are of both spins, and are converged to about 5%, except beside narrow peaks and in dips. Those at the Fermi level are averaged over about 0.1 eV, so beside a steep edge they take in its tail.", "The rest of the states lies in shells that aren't named, such as most elements' outer s, or in no orbital, as between the atoms. Most metals' empty p shells aren't projected on, so their neighbours' counts and shares take in part of that weight.", "These states are calculated without spin–orbit coupling, which would split Se 4p and Te 5p."], "values": {"filled_shells": {"Pd 4d": {"electrons_per_atom": 8.9, "centre_eV": -3.68, "lower_mark_eV": -5.2, "upper_mark_eV": -1.9}, "Te 5s": {"electrons_per_atom": 1.9, "centre_eV": -11.62, "lower_mark_eV": -14.8, "upper_mark_eV": -5.9}, "Te 5p": {"electrons_per_atom": 3.6, "centre_eV": -3.82, "lower_mark_eV": null, "upper_mark_eV": -0.8}, "Se 4p": {"electrons_per_atom": 4.3, "centre_eV": -3.63, "lower_mark_eV": -6.4, "upper_mark_eV": -1.1}}, "states_at_the_fermi_level_per_eV_per_atom": 0.49, "mean_states_per_eV_per_atom_in_ranges_from_the_fermi_level": {"−1.5 to 0 eV": 0.43, "−0.3 to 0 eV": 0.46, "0 to 0.3 eV": 0.48, "0 to 1.5 eV": 0.58}, "shares_at_the_fermi_level_percent": {"Se 4p": 52, "Te 5p": 22, "Pd 4d": 18, "Te 5s": 2, "the rest": 6}, "states_at_the_fermi_level_per_eV_per_atom_of_its_element": {"Pd 4d": 0.61, "Te 5s": 0.033, "Te 5p": 0.38, "Se 4p": 0.44}}, "structure": {"cell": {"a": 8.696, "b": 11.181, "c": 3.879}, "sites": [["Pd", "2a", 0, 0, 0], ["Te", "4f", 0.25, 0.25, 0.5], ["Se", "4h", 0.1993, 0, 0.5], ["Se", "4i", 0, 0.2329, 0]], "relaxed_in": "r²SCAN+rVV10", "starting_structure": "a calculated one from the Alexandria database"}, "ground_state": {"method": "r²SCAN+rVV10", "program": "our DFT code", "energy_above_hull_meV_per_atom": 112, "magnetic_order": "none"}, "notes_on_the_results": {"notes": ["Part of Te 5p lies far down, among the s bands, which pull its lower mark down to −8.7 eV, so that isn't given as a value.", "Within 1.5 eV of the Fermi level the density of states, per eV and atom and averaged over about 0.1 eV, is highest (0.84) at +0.40 eV. It stays above half of that from −0.88 to +1.23 eV. Within 1.5 eV of the Fermi level it is lowest (0.30) at the upper end of that range."]}, "run_times": {"this_property": ["Our DFT code, r²SCAN+rVV10 single point with density of states (7 atoms, 225 k-points, 1,700-point k-mesh for the density of states): 13 s on 16 vCPUs (AMD EPYC)."]}}